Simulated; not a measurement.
{"what": "Modifying a surface, as before an etch: O replaced by 2 Cl, on bare α-quartz SiO₂(0001), closed by siloxane bridges", "coverage": "2 exchanges in the cell, which is 1.4 per nm², or 2/7 for each (1×1) cell of the unreconstructed face", "series": "The coverage changes, through 1, 2, 4, 5, 7 and 10 in the cell.", "method": "Plane-wave PAW DFT in our DFT code, with a smooth cutoff centred on 570 eV, a Γ-centred 2×2 mesh, a dipole correction, and Gaussian smearing of 0.02 eV, extrapolated to zero. Slabs and gases were relaxed in r²SCAN+rVV10. RPBE, rev-vdW-DF2 and HSE06 are single points on the r²SCAN+rVV10 structures and lattice, and of those only rev-vdW-DF2 has dispersion. The cell keeps the untreated lattice, so a modified layer can be strained. Energies have no zero-point, thermal or spin–orbit terms, and none is a barrier. Each slab's energy had a search for lower electronic states, spin-polarised ones included (a lighter one in HSE06). Each gas is the lowest of a few shapes, in each functional's own lowest spin, which needn't be the measured ground state.", "starting_surface": "H₁₄O₇₇Si₃₅, over 143.6 Å². The slab was cut from the bulk crystal, with five planes of Si. Its lowest layers are held at the bulk's places, and their cut bonds are capped with OH. Its top was annealed with the learned potential PET-MAD-S 1.6, and r²SCAN+rVV10 then chose among several forms. Its highest filled level lies at its back.", "search": "Basin hopping with short anneals, on the learned potentials PET-MAD-XS and PET-MAD-S (1.6), which have no spin, tried 4,507 structures, with the added atoms on the surface, in its bonds and beneath it. From the lowest, 200 more were tried on another learned potential. The lowest structures at a neighbouring coverage (after a further search) and with other added elements were also tried here, first on a learned potential. The structure shown was missed by this coverage's own search, and found by a further search from a neighbouring coverage's lowest. The surface's own atoms could move, but none was added or lost beyond the exchange, which fixes only the net composition. A structure didn't count if a molecule had come off, if two like added atoms had bonded, if one lay among the held atoms, or if it stood over 6 Å above the starting top. DFT calculated 14 of them and relaxed 11, with PET-MAD-S choosing the optimiser's steps. The lowest in this cell needn't be the real surface's form, nor one that it can reach.", "known_errors": "This surface's values haven't been checked against measurements. On elemental metals, r²SCAN+rVV10 overbound 14 measured adatoms by a mean 12% of their bonds (0.41 eV), and RPBE erred by 5%. Against nine measured enthalpies of reactions among main-group gases, the bare electronic energies were off by a mean 2% (0.16 eV) in r²SCAN+rVV10, 8% in RPBE, 5% in rev-vdW-DF2 and 2% in HSE06. Against four of tungsten's fluorides, which also lack spin–orbit coupling, r²SCAN+rVV10 overbound by a mean 7% (0.9 eV). Removal energies haven't been checked against measurements, and aren't etch rates. They can jump by several eV between coverages, with how well the hole heals. Of about 1,600 whose remaining atoms another calculation also reached, a fifth were over 10% lower with the rest in its lowest known form. RPBE's removal energies can be far below the others'. In one test each on Si, TiN and HfO₂, relaxing the slabs in RPBE at its own volume raised them by 1, 5 and 19% (up to 0.65 eV), which closed under a fifth of that difference. A second search, twice as hard and from another seed, ended over 0.05 eV a cell above or below the first in 3 of 78 plain overlayers, and in 33 of 76 rebuilt layers. Those 33 differed by a median 3% of the mean reaction energy (0.04 eV), and four by over 10%. On the same structures and one k-point, VASP differed from our DFT code by a mean 0.7% in both 173 reaction energies (0.01 eV) and 100 removal energies (0.03 eV). Lower structures can still have been missed. A rebuilt layer's shift of levels depends on the structure that its search ended in, which all the methods share. In 76 such layers a second search moved it by a mean 22% (0.24 eV) in r²SCAN+rVV10, and by up to 2 eV, with a change of sign. It moved 78 plain overlayers' shifts by a mean 4%, and seven of those by 0.05 to 0.5 eV.", "lowest_structure_in_r²SCAN+rVV10": "Back bonds broken in the cell, besides those of the atoms that were exchanged: 7. Added atoms that lie beneath a neighbour: 0. Atoms other than H, N, O, S and halogens that lie over 1.2 Å from the starting places that they best match: 7 Si (up to 2.9 Å; 2 lifted by over 1.5 Å, and at most 2.5). New bonds among the surface's own atoms: 7 Si–O.", "reaction_energies_eV (negative is downhill)": [{"reaction": "O(surface) + 2 HCl(g) → 2 Cl(surface) + H₂O(g)", "mean_from_the_starting_surface": {"r²SCAN+rVV10": 0.11, "RPBE": -0.18, "rev-vdW-DF2": -0.06, "HSE06": 0.11}, "methods_on_its_sign": "they disagree", "mean_from_1_to_2_in_the_cell": {"r²SCAN+rVV10": 0.14, "RPBE": 0.28, "rev-vdW-DF2": 0.07, "HSE06": 0.31}}, {"reaction": "O(surface) + Cl₂(g) → 2 Cl(surface) + 1/2 O₂(g)", "mean_from_the_starting_surface": {"r²SCAN+rVV10": 0.67, "RPBE": 0.37, "rev-vdW-DF2": 0.65, "HSE06": 0.77}, "methods_on_its_sign": "they agree"}], "the_modified_layer": {"about": "All in r²SCAN+rVV10, as means over each group. For the surface's own atoms, two numbers are the values before and after the modification. Bonds are judged by distance. A back bond joins two of the starting surface's atoms, other than H and terminal groups, and counts as broken once it's 25% longer or another atom has gone into it. ICOHP (more negative for a stronger covalent bond, and not a bond energy) and the bond order ICOBI come from our DFT code's own, still provisional projection, and compare only between bonds of the same elements. Bader's charges are left out where their basins are in doubt. Löwdin's depend on the projection, and show only trends.", "added_atoms": [{"atoms": "4 Cl, bonded to 1 Si", "height_over_those_Å": 1.3, "Bader_charge_e": -0.77, "Löwdin_charge_e": -0.21, "Cl–Si": {"length_Å": 2.018, "ICOHP_eV": -8.24, "ICOBI": 0.92}}], "lowest_and_highest_added_atom_over_the_starting_top_Å": [2.37, 3.11], "mean_distance_to_the_nearest_like_added_atom_Å": {"Cl": 4.23}, "the_surface's_atoms": [{"atoms": "1 Si, bonded to 1 Cl of the added atoms", "rise_Å": 1.07, "Bader_charge_e": [3.35, 3.31], "change_of_Löwdin_charge_e": -0.13, "back_bonds_an_atom": {"before": 4.0, "kept": 2.0, "broken": 2.0, "new": {"O": 1.0}}, "kept_back_bonds": {"to": "O", "length_Å": [1.605, 1.614], "ICOHP_eV": [-9.13, -8.84], "ICOBI": [0.756, 0.755]}}, {"atoms": "1 lifted Si, bonded to 1 Cl of the added atoms", "rise_Å": 1.98, "Bader_charge_e": [3.35, 3.29], "change_of_Löwdin_charge_e": -0.14, "back_bonds_an_atom": {"before": 4.0, "kept": 3.0, "broken": 1.0}, "kept_back_bonds": {"to": "O", "length_Å": [1.606, 1.624], "ICOHP_eV": [-9.12, -8.67], "ICOBI": [0.757, 0.751]}}, {"atoms": "1 lifted Si, bonded to 2 Cl of the added atoms", "rise_Å": 2.5, "Bader_charge_e": [3.35, 3.22], "change_of_Löwdin_charge_e": -0.31, "back_bonds_an_atom": {"before": 4.0, "kept": 2.0, "broken": 1.0, "lost_in_the_exchange": 1.0}, "kept_back_bonds": {"to": "O", "length_Å": [1.606, 1.613], "ICOHP_eV": [-9.14, -8.54], "ICOBI": [0.762, 0.745]}}], "broken_back_bonds_in_the_cell": 7}, "levels_eV": {"about": "The edges are the highest filled and lowest empty levels on the mesh, from the vacuum over the top face. The whole slab's are often states of its untreated back, so the upper half's take only levels with a third or more of their weight above about the starting slab's middle, and can jump by 1 eV or more as a level crosses that share. They are a thin slab's, which may be surface states, and aren't the bulk's ionisation energy or electron affinity.", "edges": {"r²SCAN+rVV10": {"before": {"whole_slab": [-8.75, -2.26], "upper_half": [-8.84, -1.56]}, "after": {"whole_slab": [-8.63, -2.3], "upper_half": [-8.63, -2.3]}}, "HSE06": {"before": {"whole_slab": [-9.69, -1.99], "upper_half": [-9.74, -1.36]}, "after": {"whole_slab": [-9.3, -2.03], "upper_half": [-9.3, -1.49]}}}, "rise_of_the_vacuum_level_over_the_held_atoms'_potential": {"r²SCAN+rVV10": 0.02, "RPBE": 0.05, "rev-vdW-DF2": 0.0, "HSE06": 0.01}}, "other_structures": {"others_that_r²SCAN+rVV10_relaxed_to_within_0.01_to_0.2_eV_a_cell": 0, "some_with_other_sites_or_bonds (which needn't be the next lowest)": [{"r²SCAN+rVV10_energy_above_this_one_eV_a_cell": 0.28, "added_atoms": "4 Cl bonded to 1 Si. Broken bonds of the surface's own: 1. New ones: 1."}, {"r²SCAN+rVV10_energy_above_this_one_eV_a_cell": 1.73, "added_atoms": "4 Cl bonded to 1 Si. Broken bonds of the surface's own: 0."}]}, "structure": {"about": "Relaxed in r²SCAN+rVV10, in Cartesian Å, and without its 63 deepest atoms.", "cell": [[12.878, 0.0, 0.0], [-6.439, 11.153, 0.0], [0.0, 0.0, 27.0]], "added": ["Cl 7.48 0.70 13.05", "Cl 3.32 4.22 12.80", "Cl -1.84 10.38 12.31", "Cl 9.49 5.49 12.30"], "others": ["O 5.18 2.12 11.87", "Si 5.90 0.68 11.79", "Si 4.05 3.10 11.29", "O 2.85 2.23 10.61", "Si -3.45 6.08 10.37", "O 8.56 7.45 10.29", "O 6.40 0.41 10.28", "O 4.67 4.08 10.13", "O 0.70 6.59 9.98", "O 4.52 9.57 9.92", "O -1.96 6.34 9.83", "O 7.18 9.67 9.81", "O 3.45 6.42 9.80", "O 8.98 0.19 9.72", "O 2.10 8.72 9.67", "O 8.77 4.92 9.48", "O 0.41 2.64 9.46", "O 7.63 2.56 9.44", "Si 7.60 0.94 9.33", "Si 2.08 7.14 9.32", "Si 2.01 2.68 9.30", "Si -4.51 8.71 9.29", "O -3.18 9.64 9.26", "Si 3.09 9.90 9.23", "O -0.71 8.61 9.15", "Si -0.65 6.96 9.15", "Si 5.80 10.15 9.13", "Si 3.75 4.97 9.13", "O 11.89 0.58 9.07", "O 2.31 4.24 9.03", "Si 7.92 3.91 8.58", "Si -0.61 1.99 8.39", "Si -1.88 9.38 8.33", "O 2.47 1.78 8.02", "O 11.07 2.99 8.01", "O 6.67 4.72 7.99", "O 7.36 0.47 7.81", "O 8.11 8.10 7.80", "O 2.03 6.84 7.72", "O -0.48 6.33 7.64", "O 5.85 9.57 7.62", "O 3.27 9.82 7.60", "O 4.24 5.04 7.60", "O -1.50 10.78 7.60", "O -2.26 8.22 7.27", "O 8.65 3.43 7.23", "O 0.11 1.68 6.97", "Si 5.59 4.69 6.79", "Si -0.12 11.02 6.75", "Si 0.86 6.28 6.73", "Si 10.11 3.07 6.69", "Si 4.55 9.44 6.67", "Si 1.68 1.49 6.64", "Si -3.68 7.84 6.63", "O 0.16 9.54 6.18", "O -4.51 11.12 6.17", "O 0.98 4.76 6.16", "O 9.12 6.32 6.11", "O 5.52 3.22 6.10", "O 10.05 1.59 6.06", "O 4.47 7.96 6.05"]}, "beyond_DFT": {"method": "The RPA is exact exchange and the random-phase approximation's correlation on PBEsol's orbitals, in our DFT code, as single points without spin on the r²SCAN+rVV10 structures, and rSE adds renormalised single excitations. The slabs have one shifted k-point, or 2×2 where that needed a large correction, and 10 Å or more of vacuum, and the response a cutoff of 200 eV, with our DFT code's own corrections for the mesh and that cutoff. A 2×2 mesh moved three such energies by at most 2%, and six with large corrections by 1 to 22% (about 0.02 eV at most). 400 eV moved three on Si(100) by about 1%. These values haven't been checked against measurements.", "k_mesh": "1×1", "reaction": "O(surface) + 2 HCl(g) → 2 Cl(surface) + H₂O(g)", "mean_from_the_starting_surface_eV": {"RPA": 0.26, "RPA+rSE": 0.27}}, "run_times": ["r²SCAN+rVV10 relaxation of the starting surface in our DFT code, with other functionals' single points (126 atoms): 661 s on 16 vCPUs (AMD EPYC).", "r²SCAN+rVV10 relaxations of a gas in our DFT code, with other functionals' single points, 4 runs (2 to 3 atoms): 93 to 800 s each on 8 vCPUs (AMD EPYC).", "relaxations with the treatment undone, on the learned potential PET-MAD-S (1.6): 120 s on 16 vCPUs (AMD EPYC 9755).", "HSE06 single points in our DFT code, from r²SCAN+rVV10's states (126 atoms): 1,270 s on 32 vCPUs (Intel Xeon).", "basin hopping on the learned potentials PET-MAD-XS and PET-MAD-S (1.6), 4 runs (128 atoms): 1,467 to 1,733 s each on 16 vCPUs (AMD EPYC, Intel Xeon).", "random changes to structures, with no calculation: 8 s on 4 vCPUs (Intel Xeon).", "relaxations with a learned potential, and not DFT, 4 runs (128 atoms): 1 to 28 s each on one shared H100.", "r²SCAN+rVV10 relaxations of a coverage's candidates in our DFT code, with other functionals' single points, 2 runs (128 atoms): 600 to 2,019 s each on 16 vCPUs (AMD EPYC, Intel Xeon 6975P-C).", "a look for atoms to remove, on the learned potential PET-MAD-S (1.6): 3 s on 16 vCPUs (Intel Xeon).", "HSE06 single points in our DFT code, from r²SCAN+rVV10's states (128 atoms): 38 s on one H100.", "the RPA on PBEsol's orbitals, in our DFT code, 4 runs (2 to 128 atoms): 12 to 65 s each on one H100."]}